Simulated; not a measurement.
{"formula": "LaSn3", "space_group": "Pm-3m", "property": "phonon-limited electrical resistivity", "method": {"name": "Harmonic phonons and their coupling to the electrons by linear response in PBEsol, with spin–orbit coupling, and then the Boltzmann equation, whose result our own script scales to the converged plasma energy", "program": "dft", "known_error": "In our tests on 16 heavy metals it gave 0.6 to 1.3 times the measured resistivities, and typically 0.85 times."}, "notes": ["The mesh of phonons stands for a supercell 14 Å wide. The electrons' smearing of 0.4 eV, with which the phonons were calculated, can hide a weak charge-density wave. For the sums over the Fermi surface, the phonons and their coupling were interpolated onto a much denser mesh.", "The wire is a square one along an edge of the cubic cell, whose walls scatter every electron diffusely. Wires in other directions may differ: in our two tests on cubic metals, they gave up to 7% more in NiAl, and about twice as much in ReO₃.", "In our tests on 19 superconductors, which were without spin–orbit coupling, λ in PBEsol missed the value inferred from experiment by a factor of 1.4 on average.", "It's in PBEsol since the DFT code's linear response in r²SCAN doesn't take spin–orbit coupling.", "The remaining notes are on the crystal's structure and ground state.", "r²SCAN puts grey tin, the reference for Sn, about 0.1 eV per atom too far below white tin, the metal (against the real difference in Mehl et al., arXiv:2010.07168). So a metal's formation energy can be about 0.1 eV too high for each Sn atom, as our fit to measured intermetallics also finds, with a wide scatter. That changes its energy above the hull only where elemental Sn is a competing phase."], "caution": "Some of these results are doubtful; see the notes after them.", "values": {"resistivity_300K_microohm_cm": 22, "resistivity_rise_300K_percent_per_K": 0.34, "resistivity_77K_microohm_cm": 4.7, "resistivity_of_8nm_wire_along_best_of_three_axes_300K_microohm_cm": 36, "current_weighted_mean_free_path_300K_nm": 5.2, "drude_lifetime_300K_fs": 5.2, "electronic_thermal_conductivity_by_wiedemann_franz_300K_W_per_m_K": 34, "plasma_energy_eV": 6.6, "root_mean_square_fermi_speed_1e6_m_per_s": 0.82, "states_of_both_spins_at_fermi_level_per_eV_per_atom": 0.66, "electron_phonon_coupling_lambda": 0.78, "transport_electron_phonon_coupling": 0.78, "phonon_energy_below_which_half_of_the_transport_coupling_lies_meV": 8.5, "phonon_energy_below_which_half_of_the_resistivity_at_77K_lies_meV": 8.2}, "measured": ["Measured: electron–phonon coupling constant 0.8 (by McMillan's formula, experimental value quoted from Toxen et al.).", "Measured: resistivity 19.5 μΩ cm (AuCu3 type, single crystal, 300 K, four-probe dc)."], "structure": {"cell": {"a": 4.801}, "sites": [["La", "1a", 0, 0, 0], ["Sn", "3c", 0, 0.5, 0.5]], "relaxed_in": "r²SCAN", "starting_structure": "a measured one from the Crystallography Open Database"}, "ground_state": {"method": "r²SCAN", "program": "dft", "energy_above_hull_meV_per_atom": 3, "magnetic_order": "none"}, "notes_on_the_results": {"notes": ["The values aren't for the structure given, but for the one to which it relaxes again in PBEsol without spin–orbit coupling, where its volume is 4.1% smaller.", "In μΩ cm, the resistivity is 1207 times the transport coupling, λ_tr, over the square of the plasma energy in eV, times 0.99 for how fully 300 K excites the phonons, and times 1.01 for the rest: the current favours the states that scatter least, and the bands change within kT of the Fermi level. The rise with temperature and the value at 77 K are by Ziman's formula, which at 77 K lay 10 to 80% above the full Boltzmann equation in our tests.", "The mean free path isn't scaled to the converged plasma energy, and its convergence with the mesh for the Fermi surface wasn't checked. With an eighth of the points on the mesh for the Fermi surface, the resistivity comes out 2% higher, and the wire's differs by under 1%. The full mesh's density of states is within 3% of the converged one. The phonons' own mesh wasn't refined. The phonons were calculated directly at none of the wavevectors that would double the primitive cell, so an instability there could be missed."]}, "run_times": {"this_property": ["PBEsol single point (4 atoms, 5×5×5 k-mesh): 5 s on 4 vCPUs (AMD EPYC).", "PBEsol relaxation, 2 runs (4 atoms, 4 steps): 8 s (500 k-points) and 11 s (2,048 k-points) on 4 vCPUs (AMD EPYC).", "PBEsol+SOC DFPT electron–phonon coupling with its ground state, Boltzmann resistivity and Eliashberg equations (4 atoms, 9×9×9 k-mesh, 3×3×3 q-mesh, 22×22×22 fine k- and q-mesh): 24 min on 60 vCPUs (Intel Xeon).", "Together these used 24 vCPU-hours."]}}